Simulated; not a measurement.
{"formula": "La2MgPtO6", "space_group": "P2_1/c", "property": "point defect", "of": {"defect": "Mg on Pt's site"}, "method": {"name": "r²SCAN supercell at one k-point, searched from several starting structures in PBEsol, relaxed in VASP, given its energies by single points in our DFT code, corrected for its size, and set against HSE06's band edges", "program": "VASP 6.6.1 for the supercells' structures, with our DFT code for their energies, our DFT code for the band edges and the permittivity, and pydefect 0.10.1 for the correction", "known_error": "This sort of defect wasn't checked systematically, but donors' levels deeper than 0.1 eV were 0.4 eV from measured ones on average, and anion vacancies' 0.6 eV, and localised holes were up to 0.8 eV too deep; formation energies were 0.5 eV off for Schottky and Frenkel pairs, nearly all in halides, and a like calculation of neutral oxygen vacancies was 0.8 eV off. All those tests but the oxygen vacancies' had VASP's energies for the supercells, and not our DFT code's. The cells weren't relaxed again in our DFT code, which would usually change the energies only slightly. A capture's relaxation and emission peak are more sensitive to that."}, "notes": ["Charges from 0 to −2 were calculated, in a supercell of 80 atoms whose images lie 11.2 Å apart. There, at one mean-value k-point, away from Γ, VASP relaxed ten defect structures with PBEsol, and then, with r²SCAN, the best at each charge that the defect held. A relaxation stops, often at its first step in the second functional, once it is predicted to gain under 4 meV more in the first or 8 meV in the second, and that gain is counted. One that runs out of steps may have up to 50 meV left. The size correction (after Kumagai and Oba) uses a static permittivity of 18.6 to 19.2 by axis.", "Only the nearest neighbours are listed, so longer bonds may be left out. In such a compound of Pt, HSE06's gap may be too wide as well as too narrow, and the levels' depths err with it. The edges' error also passes into the formation energies of charged states, and of those with a shallow or localised carrier.", "The remaining notes are on the crystal's structure and ground state.", "In our tests on compounds of Rh, Ir, Pd, Pt or Au with oxygen or a halogen, the gap in r²SCAN was typically 30 to 50% narrower than HSE06's, which may itself be too wide."], "caution": "Some of these results are doubtful; see the notes after them.", "values": {"host_band_gap_eV": 3.9, "stable_charges": [0, -1, -2], "further_charges_may_be_stable": true, "transition_levels": [{"charges": "0/-1", "above_valence_band_eV": null, "below_conduction_band_eV": null}, {"charges": "-1/-2", "above_valence_band_eV": 0.64, "below_conduction_band_eV": 3.26, "kind": "hole localised at the defect"}], "formation_energy_with_fermi_level_at_valence_band_top_eV": {"0": null, "-1": 2.56, "-2": 3.2}, "formation_energy_with_fermi_level_in_mid_gap_eV": -0.7, "growth_for_these_energies": {"favours_the_defect": "most", "chemical_potentials_from_elements_at_0_K_eV": {"Mg": -4.85, "Pt": -0.97}, "in_equilibrium_with": ["O₂ gas at 1000 K and 1 bar", "solid MgO from the Materials Project", "solid La₂O₃ from the Materials Project"]}, "opposite_growth": {"chemical_potentials_from_elements_at_0_K_eV": {"Mg": null, "Pt": null}, "in_equilibrium_with": null, "adds_to_formation_energy_eV": null}, "unpaired_electrons": {"-1": 1, "-2": 0}, "capture_of_a_carrier": {"charge_before": -1, "captures": "electron", "zero_phonon_line_eV": 3.26, "relaxation_energy_eV": 0.62, "mean_phonon_energy_meV": 67, "huang_rhys_factor": 9.3, "classical_barrier_to_nonradiative_capture_eV": 2.8, "emission_peak_if_radiative_eV": 2.64, "emission_width_at_300_K_eV": 0.52}}, "structure": {"cell": {"a": 5.589, "b": 5.642, "c": 9.692, "beta": 125.23}, "sites": [["La", "4e", 0.2589, 0.0414, 0.7498], ["Mg", "2a", 0, 0, 0], ["Pt", "2d", 0.5, 0, 0.5], ["O", "4e", 0.1695, 0.0187, 0.2519], ["O", "4e", 0.2567, 0.7087, 0.0443], ["O", "4e", 0.3372, 0.2129, 0.0446]], "relaxed_in": "r²SCAN", "starting_structure": "a calculated one from the Open Quantum Materials Database"}, "ground_state": {"method": "r²SCAN", "program": "our DFT code", "energy_above_hull_meV_per_atom": 0, "magnetic_order": "none"}, "notes_on_the_results": {"notes": ["Aligned by the mean electrostatic potential, HSE06's valence-band top lies 0.86 eV below r²SCAN's, and its conduction-band bottom 0.48 eV above r²SCAN's, whose gap is 2.56 eV with the supercell's settings. These values leave out spin–orbit coupling, which narrows the ground state's gap by 0.09 eV. Unless it is said below, a deep level stays put while those edges move, so its depth changes by that edge's shift.", "The formation energies and levels are from single points in our DFT code with r²SCAN, at the same k-point, on the structures that VASP relaxed: the perfect cell's and the defect's at charges of 0 and −2, and also as the trapped hole distorts it. The elements' energies are our DFT code's too, as the chemical potentials are. The structures, the spins, the orbitals that decide which states count, the band masses and the relaxation that follows a capture are VASP's. So are r²SCAN's own gap and band edges above, and the energy by which the perfect crystal traps a carrier, which therefore compares only roughly with the energies here.", "The level (0/−1) isn't given: a further hole may well be held like the one before it, but this method can't show how deeply. At the level (−1/−2) the hole is localised on a single Pt (one with 6 O neighbours). Its energy is taken from the orbital that it empties, in the distorted cell with that orbital filled, since r²SCAN would spread it out, and moves with the valence-band top from r²SCAN to HSE06. It isn't known whether the defect can turn positive.", "At a charge of −2, it has 6 O at 2.07 Å, where Pt had 6 O at 2.02 Å. At a charge of −1 the defect has the localised hole. 49% of its orbital is on one Pt, with 35% in all on four O nearby. The Pt's 6 bonds to O, of 2.03 Å, shorten by between 0.00 and 0.06 Å.", "At a charge of 0 it or the atoms near it can rearrange, but the best such structure that was found misses being stable by 0.73 eV where it comes nearest: it has 6 O at 1.95 to 2.12 Å, where Pt had 6 O at 2.02 Å, and one O atom has moved 0.9 Å off its site, and two O have formed a bond of 1.54 Å.", "At a charge of −1 the defect can capture an electron from the conduction-band bottom, which frees 3.26 eV. The atoms then move, by 2.1 amu^½ Å in mass-weighted distance, and give 0.62 eV to phonons, so the emission peaks at 2.64 eV. Of that relaxation, 0.26 eV is the correction for the cell's size, mostly for the ions' polarisation beyond it. The motion and its forces are only those within the cell. By the forces that set off that motion, the phonons' mean energy is 67 meV, and so the Huang–Rhys factor is 9.3. That makes the band 0.48 eV wide at half its height in the cold, and 0.52 eV at 300 K. The two states' parabolas cross 2.8 eV up, which is the classical barrier to capture without light. Any error in HSE06's gap passes into these energies. Stiff modes rule the phonons' mean energy, so the Huang–Rhys factor is a lower bound. The electron is taken from its band's edge, though by this method it first traps itself in this crystal, by 0.91 eV, which would lower the zero-phonon line by as much. In our tests in GaN, this method's emission peaks were 0.15 to 0.9 eV too low.", "These further numbers aren't settled. By r²SCAN's own states, at 0 and −2, without the trapped one, (0/−2) lies 0.00 eV above the valence-band top.", "By this method a hole also traps itself in the perfect crystal, by 0.34 eV, so no more than the rest of its depth binds it to the defect.", "These numbers aren't settled, and are only for information. With the Fermi level at the valence-band top, the formation energy came out at 2.47 eV or less at a charge of 0. A bound isn't a run's energy, but that of the next charge with a weakly bound carrier added.", "O₂ is taken as no richer than at 1000 K and 1 bar, and all else is at 0 K. With the Fermi level less than 2.30 eV below the conduction-band bottom its energy is below zero, so it would form until it had pushed the Fermi level back.", "A further or more stable competing phase may rule out the chemical potentials that this study found for the opposite growth, so those potentials aren't given."]}, "run_times": {"this_property": ["Our DFT code, r²SCAN single point, 5 runs: from 13 s (20 atoms, 36 k-points) to 33 s (80 atoms, 1 k-point) on 4 vCPUs, summing to 2.3 min.", "Our DFT code, HSE06 single point with band energies (20 atoms, 32 k-points, bands at 1 k-point): 1.9 min on 16 vCPUs (AMD EPYC).", "Our DFT code, r²SCAN single point with band energies, 2 runs (20 atoms, 72 k-points): 22 s (bands at 4 k-points) and 26 s (bands at 14 k-points) on 4 vCPUs.", "Our DFT code, r²SCAN DFPT Γ-point phonons, permittivity and Born charges with their ground state (20 atoms, 75 k-points, further k-points of its own for the field's response): 63 s on 16 vCPUs (AMD EPYC).", "pydefect, finite-size charge corrections, 13 runs: 2 to 3 s each on 4 vCPUs, summing to 27 s.", "Its runs, timed or not, include those on the perfect crystal, and any on an element, but not those behind its hull of competing phases."]}}